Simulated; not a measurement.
{"formula": "Sc2AsS", "space_group": "P6_3/mmc", "property": "optical response and colour of a metal", "method": {"name": "r²SCAN", "program": "dft", "known_error": "In our tests on 21 metals, its reflectance near 633 nm missed the measured one by 4 percentage points in the median, but by 19 to 28 in copper, TiN and AuAl₂, and in an earlier test by 38 in VN."}, "notes": ["The spectrum is that of independent particles, without local fields or spin–orbit coupling. The free electrons' damping isn't calculated, but taken as 0.1 eV. The transitions between bands are smeared by 0.1 eV, and their lifetimes, which would smooth peaks and dips, are left out.", "A reflectance is a flat surface's at normal incidence, and the colour is that of its mirror reflection in daylight. They and ε are means over polarisations. The film is free-standing and has that mean ε, and the sunlight is AM1.5G. The sphere is far smaller than the wavelength, and a value for a range is a mean over photon energy. The dip is the lowest clear local minimum from 390 to 750 nm, and its place is only rough.", "The lowest plasmon is taken as the first energy at which ε₁ rises through zero with an ε₂ under 2, or under 5 if that zero is sharp. The strongest peak of energy loss can lie far higher. Over 8 eV ε₁ often grazes zero, so the plasmon can be many eV wide, and another zero could have counted. Its energy hasn't been tested against measurement."], "structure": {"cell": {"a": 3.759, "c": 12.689}, "sites": [["Sc", "4f", "1/3", "2/3", 0.6207], ["As", "2a", 0, 0, 0], ["S", "2c", "1/3", "2/3", 0.25]], "relaxed_in": "r²SCAN", "starting_structure": "a guess, made by putting other elements into a known structure and scaling its cell"}, "values": {"unscreened_plasma_energy_of_free_electrons_eV": 3.76, "least_unscreened_plasma_energy_over_polarisations_eV": 2.72, "polarisation_of_plasmon_and_onset": "across c", "lowest_plasmon_eV": 18.14, "interband_onset_eV": null, "reflectance_percent": {"450 nm": 28, "550 nm": 28, "633 nm": 27, "650 nm": 27}, "permittivity_at_633_nm": {"ε1": 4.5, "ε2": 6.2}, "dip_in_reflectance": {"wavelength_nm": 700, "reflectance_percent": 27}, "interband_ε2": {"0.5 eV": 7.7, "0.75 eV": 17, "1 eV": 13, "1.25 eV": 7.3, "1.5 eV": 6.1, "2 eV": 6.1, "3 eV": 6.1, "5 eV": 8.1}, "colour_CIELAB": {"L*": 60, "a*": -1, "b*": 0, "C*": 1}, "sunlight_absorbed_by_an_opaque_piece_percent": 61, "daylight_through_a_10_nm_film_percent": 53, "width_of_hyperbolic_range_eV": 0.2, "absorption_of_a_small_sphere_in_water_um2_per_um3": {"400 to 700 nm": 14, "700 to 1350 nm": 14}, "mean_interband_ε2_from_800_to_2500_nm": 11}, "ground_state": {"method": "r²SCAN", "program": "dft", "energy_above_hull_meV_per_atom": 35, "magnetic_order": "none"}, "notes_on_the_results": {"notes": ["The free electrons' plasma energy is 3.76 eV (4.2 across c and 2.7 along c). The plasmon is given for light polarised across c, where the crystal conducts best. That polarisation's ε₁ first rises through zero at 1.45 eV, but with an ε₂ of 5.8 that is too damped to count as a plasmon. The lowest zero that is sharp, or has little loss, is the plasmon at 18.14 eV.", "Up to 8 eV, the mean ε₂ of the transitions between bands has local peaks of 20 at 0.8 eV and 9.1 at 5.8 eV. For light polarised across c, the ε₂ of the transitions between bands is already over 1 at 0.3 eV, the lowest energy that is looked at, so no onset is given. A clear window, in which it stays under 1 just above the plasmon, is looked for only where the plasmon lies under 5 eV.", "At 633 nm, depending on the polarisation, it reflects 27% across c and 29% along c, a contrast of 2 points.", "Between 0.5 and 5 eV, a small sphere of it in water absorbs with its most prominent peak at 1.30 eV, where its cross-section for each volume is 18 μm² per μm³ and ε is −1.9 + 6.2i for the polarisation that absorbs most. By 5 eV that cross-section has risen further, to 39. The sphere's plasmon needs ε₁ near −3.5 and a small ε₂.", "From 0.53 eV to 0.73 eV the crystal is hyperbolic: ε₁ is negative for one polarisation and positive for another, and in both larger in size than ε₂. The loss matters least at 0.57 eV, where ε is −38 + 20i across c and 14 + 7.7i along c. Its lower end is set by the positive ε₁, and just beyond it ε is 6.6 + 6.6i along c. Its upper end is set by the positive ε₁, and just beyond it ε is 28 + 29i along c.", "The remaining notes are on the crystal's structure and ground state.", "Another structure of this formula, one built by analogy with a form of Y₂AsS, in space group R-3m, lies 28 meV per atom below the crystal."]}, "run_times": {"this_property": ["r²SCAN single point with independent-particle optics (8 atoms, 576 k-points, 66 empty bands): 25 min on 4 vCPUs (AMD EPYC)."]}}